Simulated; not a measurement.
{"formula": "LaPaPt2Ge2", "space_group": "P-3m1", "property": "relaxed structure and formation energy", "method": {"name": "r²SCAN", "program": "dft", "known_error": "On compounds of Pa to Cm in our tests, with or without rVV10, it missed over 50 measured formation enthalpies by 0.07 to 0.08 eV per atom and 147 volumes by 2.2% on average. Its competing phases and elements may have used any of our builds. Put on one zero, their energies agreed within 0.13 meV per atom in nine of ten, but about one magnetic run in fifty ended in another state."}, "notes": ["The values with spin–orbit coupling rest on a further run, with no atom moved. All the others leave it out. With Pa to Cm we haven't tested the coupling's effect on the formation energy against measurement, and it can differ much between functionals and between programs.", "The hull is built from a list of measured and predicted phases of these elements, in the same method. Most of those were relaxed by a learned potential and then loosely by DFT, which in a few left the potential's cell as it was.", "In our tests the cohesive energies of 22 transition metals missed by 0.4 eV per atom on average, and a compound carries its elements' errors in proportion.", "In our tests the cohesive energies of Th to Cm missed by up to 1 eV per atom.", "The states at the Fermi level are averaged over about 0.1 eV.", "Our list of phases has no other structure of this formula, so none was compared.", "Few compounds of Pa have been made, so a missing competing phase is likelier than usual.", "Protactinium has no stable isotope, so this crystal is radioactive.", "DFT can miss strong correlation in the 5f bands of protactinium, so the real states at the Fermi level may be quite different."], "values": {"formation_energy_eV_per_atom": -1.096, "energy_above_hull_meV_per_atom": 0, "cohesive_energy_eV_per_atom": 6.0, "band_gap_eV": 0.0, "states_at_fermi_level_per_eV_per_atom": 0.35, "unenhanced_sommerfeld_coefficient_mJ_per_K2_per_mol_of_atoms": 0.82, "density_g_per_cm3": 11.58, "volume_Å3_per_atom": 21.64, "magnetic_order": "none", "formation_energy_with_spin_orbit_eV_per_atom": -1.106, "band_gap_with_spin_orbit_eV": 0.0, "states_at_fermi_level_with_spin_orbit_per_eV_per_atom": 0.41, "dimensions_of_bonding": 3, "is_polar": false, "nearest_neighbours_Å": {"Pt–Ge": 2.52, "Pa–Pt": 3.01, "La–Ge": 3.19}, "neighbours": {"La": "6 Ge at 3.19 Å and 6 Pt at 3.41 Å", "Pa": "6 Pt at 3.01 Å and 6 Ge at 3.21 Å", "Pt": "3 Ge at 2.52 Å, 3 Pa at 3.01 Å and 3 La at 3.41 Å", "Ge": "3 Pt at 2.52 Å, 3 La at 3.19 Å and 3 Pa at 3.21 Å"}, "lowest_mixture_of_other_formulas": [{"formula": "LaPtGe", "space_group": "I4_1md", "share_of_atoms": 0.5, "formation_energy_eV_per_atom": -1.206, "structure_is_from": "the Materials Project"}, {"formula": "PaPtGe", "space_group": "Cm", "share_of_atoms": 0.5, "formation_energy_eV_per_atom": -0.969, "structure_is_from": "our own calculations"}], "energy_above_that_mixture_meV_per_atom": -8}, "structure": {"cell": {"a": 4.325, "c": 8.012}, "sites": [["La", "1a", 0, 0, 0], ["Pa", "1b", 0, 0, 0.5], ["Pt", "2d", "1/3", "2/3", 0.2906], ["Ge", "2d", "1/3", "2/3", 0.7514]], "relaxed_in": "r²SCAN", "before_relaxation": {"source": "a calculated one from the Alexandria database", "space_group": "P-3m1", "cell": {"a": 4.394, "c": 7.762}, "sites": [["La", "1a", 0, 0, 0], ["Pa", "1b", 0, 0, 0.5], ["Pt", "2d", "1/3", "2/3", 0.2722], ["Ge", "2d", "1/3", "2/3", 0.7253]]}}, "notes_on_the_results": {"notes": ["DFT reaches this structure both by itself and after a learned potential has taken the relaxation's first steps. No distortion of lower symmetry was looked for, except any that an order of spins or orbitals brings, so the crystal may be unstable against one.", "The formation energy is relative to double hcp La, tetragonal Pa, fcc Pt and diamond Ge.", "No lower state came from starting with parallel or opposed spins."]}, "run_times": {"relaxation_and_ground_state": ["The learned potential PET-MAD, first guess at the structure, which DFT may not use (6 atoms): 15 s on 4 vCPUs (Intel Xeon).", "r²SCAN single point, 10 runs: from 9 s (6 atoms, 320 k-points, light settings) to 51 s (12 atoms, 192 k-points, spin-polarised, light settings) on 4 vCPUs (Intel Xeon), summing to 3.6 min.", "r²SCAN single point, 2 runs (12 atoms, spin-polarised, light settings): 14 s (160 k-points) and 30 s (256 k-points) on 16 vCPUs (Intel Xeon).", "r²SCAN relaxation, 2 runs (6 atoms): 35 s (144 k-points, 8 steps) and 40 s (375 k-points, 6 steps) on 4 vCPUs (Intel Xeon).", "r²SCAN single point with band energies (6 atoms, 405 k-points, bands at 208 k-points): 28 s on 4 vCPUs (Intel Xeon).", "r²SCAN single point with density of states (6 atoms, 196 k-points, 1,568-point k-mesh for the density of states): 30 s on 4 vCPUs (Intel Xeon).", "r²SCAN+SOC single point with density of states (6 atoms, 196 k-points, 1,568-point k-mesh for the density of states): 13 s on 16 vCPUs (Intel Xeon).", "Together these used 40 vCPU-minutes."]}}